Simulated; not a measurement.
{"formula": "RuPSe", "space_group": "P2_1/c", "property": "point defect", "of": {"defect": "Se vacancy"}, "method": {"name": "r²SCAN supercell at one k-point, searched from several starting structures in PBEsol, corrected for its size, and set against HSE06's band edges", "program": "VASP 6.6.1, with our DFT code for the band edges and the permittivity, and pydefect 0.10.1 for the correction", "known_error": "Seven anion vacancies' levels were 0.6 eV from measured ones on average; formation energies were 0.5 eV off for Schottky and Frenkel pairs, nearly all in halides, and a like calculation of neutral oxygen vacancies was 0.8 eV off."}, "notes": ["Charges from +4 to −2 were calculated, in a supercell of 72 atoms whose images lie 11.2 Å apart. There, at one mean-value k-point, away from Γ, VASP relaxed 18 defect structures with PBEsol, and then, with r²SCAN, the best at each charge that the defect held. A relaxation stops, often at its first step in the second functional, once it is predicted to gain under 4 meV more in the first or 8 meV in the second, and that gain is counted. One that runs out of steps may have up to 50 meV left. The size correction (after Kumagai and Oba) uses a static permittivity of 26 to 27 by axis."], "caution": "Some of these results are doubtful; see the notes after them.", "structure": {"cell": {"a": 5.937, "b": 5.948, "c": 6.016, "beta": 112.01}, "sites": [["Ru", "4e", 0.2355, 0.0098, 0.2102], ["P", "4e", 0.3553, 0.1282, 0.6203], ["Se", "4e", 0.1657, 0.6234, 0.308]], "relaxed_in": "r²SCAN", "starting_structure": "a calculated one from the Materials Project"}, "values": {"host_band_gap_eV": 0.82, "stable_charges": [2, 1, 0], "transition_levels": [{"charges": "+2/+1", "above_valence_band_eV": 0.32, "below_conduction_band_eV": 0.5}, {"charges": "+1/0", "above_valence_band_eV": 0.47, "below_conduction_band_eV": 0.35}], "formation_energy_with_fermi_level_at_valence_band_top_eV": {"+4": 2.73, "+3": 2.31, "+2": 2.05, "+1": 2.37, "0": 2.83, "-1": 3.69, "-2": 4.47}, "formation_energy_with_fermi_level_in_mid_gap_eV": 2.78, "growth_for_these_energies": {"favours_the_defect": "most", "chemical_potentials_from_elements_at_0_K_eV": {"Se": -0.56}, "in_equilibrium_with": ["the phases into which the crystal would decompose, in its place", "solid RuP₂ from the Materials Project", "solid RuSe₂ from the Materials Project", "solid RuP from the Materials Project"]}, "opposite_growth": {"chemical_potentials_from_elements_at_0_K_eV": {"Se": -0.1}, "in_equilibrium_with": ["the phases into which the crystal would decompose, in its place", "solid RuP₂ from the Materials Project", "solid RuSe₂ from the Materials Project", "solid RuP₃ from the Materials Project"], "adds_to_formation_energy_eV": 0.46}, "unpaired_electrons": {"+2": 0, "+1": 1, "0": 0}, "capture_of_a_carrier": {"charge_before": 0, "captures": "hole", "zero_phonon_line_eV": 0.47, "relaxation_energy_eV": 0.17, "mean_phonon_energy_meV": 27, "huang_rhys_factor": 6.4, "classical_barrier_to_nonradiative_capture_eV": 0.13, "emission_peak_if_radiative_eV": 0.29, "emission_width_at_300_K_eV": 0.23}}, "ground_state": {"method": "r²SCAN", "program": "our DFT code", "energy_above_hull_meV_per_atom": 157, "magnetic_order": "none"}, "notes_on_the_results": {"notes": ["Aligned by the mean electrostatic potential, HSE06's valence-band top lies 0.39 eV below r²SCAN's, and its conduction-band bottom 0.09 eV above r²SCAN's, whose gap is 0.34 eV with the supercell's settings. Unless it is said below, a deep level stays put while those edges move, so its depth changes by that edge's shift.", "No negative state was found to be stable in the gap (though −2 misses by under 0.01 eV).", "At a charge of 0, its nearest P (at first 2.40 Å away) moves about 0.2 Å outwards, and its 3 nearest Ru (at first 2.44 Å away) move about 0.15 Å outwards. At a charge of +1, with one unpaired electron and 85% of the atoms' spin on four Ru, its nearest P (at first 2.40 Å away) moves about 0.2 Å outwards, and its 3 nearest Ru (at first 2.44 Å away) move about 0.2 Å outwards. At a charge of +2, its nearest P (at first 2.40 Å away) moves about 0.2 Å outwards, and its 3 nearest Ru (at first 2.44 Å away) move by 0.1 to 0.4 Å outwards.", "At a charge of −2 it or the atoms near it can rearrange, but the best such structure that was found misses being stable by 0.00 eV where it comes nearest: its nearest P (at first 2.40 Å away) moves about 0.35 Å inwards, and its 3 nearest Ru (at first 2.44 Å away) move about 0.1 Å outwards.", "These energies put the crystal 69 meV per atom above its competing phases of other formulas, so it is taken as level with them, which narrows the chemical potentials' range or fixes them.", "At a charge of 0 the defect can capture a hole from the valence-band top, which frees 0.47 eV. The atoms then move, by 2.3 amu^½ Å in mass-weighted distance, and give 0.17 eV to phonons, so the emission peaks at 0.29 eV. Of that relaxation, 0.02 eV is the correction for the cell's size, mostly for the ions' polarisation beyond it. The motion and its forces are only those within the cell. By the forces that set off that motion, the phonons' mean energy is 27 meV, and so the Huang–Rhys factor is 6.4. That makes the band 0.16 eV wide at half its height in the cold, and 0.23 eV at 300 K. The two states' parabolas cross 0.13 eV up, which is the classical barrier to capture without light. Any error in HSE06's gap passes into these energies. Stiff modes rule the phonons' mean energy, so the Huang–Rhys factor is a lower bound. In our tests in GaN, this method's emission peaks were 0.15 to 0.9 eV too low.", "No growth is in equilibrium with so unstable a crystal. Its own atoms' chemical potentials are on average 0.07 eV higher than those that are used, and one element's may be many times that, which would shift the formation energies, but not the levels.", "At a charge of +4, +3 and −1, where it isn't stable, the last carriers may be the band's own, which only so small a cell holds near the defect. The level (+2/+1) lies inside r²SCAN's own valence band, and would leave the gap if it moved with that edge to HSE06's. The charge +1 is stable by only 0.07 eV, which is within this method's error, so it may not be stable at all.", "The remaining notes are on the crystal's structure and ground state.", "The crystal lies 157 meV per atom above another structure of this formula, one from our own calculations in space group P2_1/c too but with its atoms arranged differently.", "In r²SCAN, a gap as narrow as this crystal's is often half the real one, or less."]}, "run_times": {"this_property": ["Our DFT code, r²SCAN single point (12 atoms, 48 k-points): 6 s on 4 vCPUs (Intel Xeon 6975P-C).", "Our DFT code, HSE06 single point with band energies (12 atoms, 80 k-points, bands at 3 k-points): 2.1 min on 16 vCPUs (AMD EPYC).", "Our DFT code, HSE06 single point (12 atoms, 80 k-points): 64 s on 16 vCPUs (AMD EPYC).", "Our DFT code, r²SCAN single point with band energies (12 atoms, 96 k-points, bands at 4 k-points): 13 s on 4 vCPUs (AMD EPYC).", "Our DFT code, r²SCAN DFPT Γ-point phonons, permittivity and Born charges with their ground state (12 atoms, 120 k-points, further k-points of its own for the field's response): 1.9 min on 16 vCPUs (AMD EPYC).", "pydefect, finite-size charge corrections, 23 runs: 2 to 3 s each on 4 vCPUs (AMD EPYC), summing to 49 s.", "Its runs, timed or not, include those on the perfect crystal, and any on an element, but not those behind its hull of competing phases."]}}